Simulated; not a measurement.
{"formula": "La8Ag2Au", "space_group": "C2/m", "property": "relaxed structure and formation energy", "method": {"name": "r²SCAN", "program": "dft", "known_error": "On alloys and other crystals with few anions or none in our tests, it missed measured formation enthalpies by 0.05 eV per atom and volumes by 1.5% on average. Its competing phases and elements may have used any of our builds. Put on one zero, their energies agreed within 0.13 meV per atom in nine of ten, but about one magnetic run in fifty ended in another state."}, "notes": ["A learned potential took the relaxation's first steps, and DFT finished it. No distortion of lower symmetry was looked for, except any that an order of spins or orbitals brings, so the crystal may be unstable against one.", "The values with spin–orbit coupling rest on a further run, with no atom moved. All the others leave it out.", "The hull is built from a list of measured and predicted phases of these elements, in the same method. Most of those were relaxed by a learned potential and then loosely by DFT, which in a few left the potential's cell as it was.", "In our tests the cohesive energies of 22 transition metals missed by 0.4 eV per atom on average, and a compound carries its elements' errors in proportion.", "The states at the Fermi level are averaged over about 0.1 eV.", "A label such as La1 counts that element's sites, in the structure's order.", "The formation energy is relative to double hcp La, fcc Ag and fcc Au.", "Our list of phases has no other structure of this formula, so none was compared."], "values": {"formation_energy_eV_per_atom": -0.251, "energy_above_hull_meV_per_atom": 20, "cohesive_energy_eV_per_atom": 3.94, "band_gap_eV": 0.0, "states_at_fermi_level_per_eV_per_atom": 0.93, "unenhanced_sommerfeld_coefficient_mJ_per_K2_per_mol_of_atoms": 2.2, "density_g_per_cm3": 7.22, "volume_Å3_per_atom": 31.88, "magnetic_order": "none", "formation_energy_with_spin_orbit_eV_per_atom": -0.256, "band_gap_with_spin_orbit_eV": 0.0, "states_at_fermi_level_with_spin_orbit_per_eV_per_atom": 0.93, "dimensions_of_bonding": 3, "is_polar": false, "nearest_neighbours_Å": {"La–Ag": 3.01, "La–Au": 3.2}, "neighbours": {"La1": "1 Au at 3.23 Å, 2 Ag at 3.40 Å and 10 La at 3.53 to 4.04 Å", "La2": "3 Ag (1 at 3.01 and 2 at 3.34 Å), 1 Au at 3.22 Å and 9 La at 3.49 to 4.15 Å", "La3": "3 Ag (1 at 3.09 and 2 at 3.80 Å) and 7 La at 3.49 to 3.82 Å", "La4": "1 Ag at 3.03 Å, 2 Au at 3.20 Å and 9 La at 3.44 to 4.05 Å", "Ag": "9 La at 3.01 to 3.80 Å", "Au": "8 La (4 at 3.20, 2 at 3.22 and 2 at 3.23 Å) [cube]"}, "energy_above_that_mixture_meV_per_atom": 20}, "structure": {"cell": {"a": 19.196, "b": 5.389, "c": 7.159, "beta": 108.75}, "sites": [["La", "4i", 0.0888, 0, 0.4675], ["La", "4i", 0.1691, 0, 0.0106], ["La", "4i", 0.2991, 0, 0.6623], ["La", "4i", 0.48, 0, 0.2172], ["Ag", "4i", 0.3285, 0, 0.2622], ["Au", "2a", 0, 0, 0]], "relaxed_in": "r²SCAN", "before_relaxation": {"source": "a calculated one from the Alexandria database", "space_group": "C2/m", "cell": {"a": 19.139, "b": 5.385, "c": 7.173, "beta": 108.56}, "sites": [["La", "4i", 0.0897, 0, 0.4675], ["La", "4i", 0.1682, 0, 0.006], ["La", "4i", 0.2989, 0, 0.6687], ["La", "4i", 0.4815, 0, 0.2214], ["Ag", "4i", 0.3282, 0, 0.267], ["Au", "2a", 0, 0, 0]]}}, "notes_on_the_results": {"notes": ["No lower state came from starting with parallel or opposed spins."]}, "run_times": {"relaxation_and_ground_state": ["The learned potential PET-MAD, first guess at the structure, which DFT may not use (11 atoms): 16 s on 4 vCPUs (AMD EPYC).", "r²SCAN single point, 2 runs (11 atoms): 24 s (120 k-points, light settings) and 51 s (36 k-points, spin-polarised) on 4 vCPUs (AMD EPYC).", "r²SCAN single point, 20 runs (11 atoms): from 13 s to 38 s (both of those: 120 k-points, spin-polarised, light settings) on 16 vCPUs, summing to 7.5 min.", "r²SCAN relaxation, 2 runs (11 atoms): 29 s (120 k-points, 7 steps) and 34 s (144 k-points, 8 steps) on 16 vCPUs (AMD EPYC).", "r²SCAN single point with band energies (11 atoms, 144 k-points, bands at 204 k-points): 42 s on 16 vCPUs (AMD EPYC).", "r²SCAN single point with density of states (11 atoms, 64 k-points, 512-point k-mesh for the density of states): 20 s on 16 vCPUs (AMD EPYC).", "r²SCAN+SOC single point with density of states (11 atoms, 64 k-points, 512-point k-mesh for the density of states): 1.9 min on 16 vCPUs (Intel Xeon).", "Together these used 3.2 vCPU-hours."]}}